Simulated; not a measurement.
{"title": "Selective deposition: the packing of a layer of butanal on wurtzite CoO(0001) with 5.7 bridging OH per nm² (a model of cobalt's native oxide)", "series": [{"series": "Selective deposition: a layer of butanal on each surface", "what_changes": "the surface"}, {"series": "Selective deposition: a layer of each inhibitor on wurtzite CoO(0001) with 5.7 bridging OH per nm² (a model of cobalt's native oxide)", "what_changes": "the inhibitor"}], "layer": "a layer of C₄H₇O and H from butanal, held by O–Co bonds", "equation": "butanal → C₄H₇O* + H*", "notation": "A star marks what is bound to the surface. The bonds to the face that are named or listed are only those of each molecule's largest fragment.", "method": {"slab": "The slab was cut from the bulk crystal, with 3 bilayers, an OH across each pair of top Co, and H on half of its back's O, so that every Co is Co(II) with four bonds. The whole slab was relaxed, and its lowest bilayer then held. An anneal with a learned potential moved half of the OH to other pairs, which r²SCAN+rVV10 found lower. Its moments are opposed, in the lowest collinear order that a search found, and its lattice is kept hexagonal. For this record DFT relaxed all but the 40 held atoms of the slab's 120 (Co₄₈H₁₆O₅₆), in a periodic cell of 12.74 by 12.74 Å at 120° (1.40 nm²) that is 27.5 Å high.", "dft": "Plane-wave PAW DFT, with a cutoff of 540 eV (around which the plane waves fade out), the Γ point alone, Gaussian smearing of 0.01 eV and a dipole correction. Each gas is one molecule in a box, at the same cutoff. Structures were converged on r²SCAN+rVV10's own forces, nearly always to 0.04 eV/Å, and to 0.1 unless a doubt says otherwise, by our optimiser, in which a learned potential only chooses the next point. Each energy is then a single point with a search for lower electronic states, magnetic ones included. That search keeps the slab's magnetic order. The values in HSE06-D3(BJ), optB88-vdW and rev-vdW-DF2 are such single points on r²SCAN+rVV10's structures, and not those methods' own minima or saddles.", "form": "Its form is the product of a first reaction on the clean face: scission of one of its C–H bonds. Our rule on r²SCAN+rVV10's rates picked it as the likeliest to last, of the forms that were calculated.", "search": "Molecules were added one at a time, from 501 starts in all, which the potential PET-MAD (PET-MAD-S 1.6, learned from r²SCAN without spin), with D3(BJ) added, relaxed and ranked. The molecules could change their sites, and evenly spaced starts were tried too. The best were also annealed from 450 K with a second learned potential. At each listed coverage DFT took a few steps from the best few of each search, and relaxed the lowest. A lower packing may exist."}, "known_errors": ["This method's transition states missed our check against measurements: r²SCAN+rVV10 put 18 of 19, mostly of small molecules on silicon and metals, lower against the gas than experiments do, and was off by 0.38 eV on average (76% of their mean size, or 3.7 decades in a rate at 250 °C), and rev-vdW-DF2 by 0.30 eV (59%). A second check judged r²SCAN+rVV10's mean errors by pass marks that we fixed beforehand. Its measurements are mostly of small molecules, and its desorptions mostly of weakly bound ones, near 200 K. The 55 free-energy barriers to desorption from metals were 22% off, mostly too high, which passes, but is no better than guessing one value for all (rev-vdW-DF2 was 30% off, mostly too low, and misses). Without Au and Ag r²SCAN+rVV10's error is 32%, which would miss. The 31 on bare oxides and graphite were 18% off, which passes (rev-vdW-DF2 was 29% off, and misses). The 20 prefactors of desorption were 1.5 decades off, mostly too high, which only just passes, but is no better than guessing one value for all. The 16 free-energy barriers to a first reaction on metals were 26% off, mostly too low, which misses (rev-vdW-DF2 was 26% off, mostly too low, and misses). The 14 free-energy barriers to a layer's decomposition on metals were 51% off, mostly too high, which misses, and is no better than guessing one value for all (rev-vdW-DF2 was 50% off, and misses). The worst was four times too high, in a perfect layer that left its fragments no free site, and 3 more layers gave no value. The 10 chances that a precursor reacts at a collision were 4.2 decades off, too high in 8, which misses, and is no better than guessing one value for all (rev-vdW-DF2 was 4.0 decades off, too high in 8, and misses). About half of those references are our estimates from the dose that saturates a face, whereas the calculation is for its best site. The 12 chances that H₂ or CH₄ reacts at a collision with a metal were 1.6 decades off, too high in 12, which passes (rev-vdW-DF2 was 1.0 decades off, too high in 10, and passes). The 43 full layers' densities were 27% off, which misses. On metals the outcome was right for 42 of 43 molecules that react on heating, and 18 of 27 that leave whole, which misses. Another 5 of its slowest cases hadn't ended. No rate was checked for a precursor of Mo, Ru or Hf, on a native oxide, or for any precursor on a layer.", "Of 30 random early layers that were searched again, twice as hard and from another seed, 28 (nine on conductors) were compared in r²SCAN+rVV10, as the other two had since been given another form. The full layer's count changed in 10 (36%), by one molecule in seven and by two in three, so its density is rough. At the same coverage the mean energy of adding moved by 0.05 eV on average (4% of its mean size), either way. The first molecule's moved by over 0.1 eV in five, and by 0.69 eV (32%) at most.", "A real native oxide is disordered, has the metal beneath it, and is closer to Co(OH)₂ and rock-salt CoO, whose Co has six bonds. Wurtzite stands in for those because a rock-salt slab had several orbital states within about 0.1 eV, between which repeated runs differed. No Hubbard U is applied to Co.", "Every molecule takes one form, that of the first on the clean face, and counts only if it lies about as close to the face as that. Later reactions, such as further bonds to the face or cross-links, are left out, as are the barriers to adding each molecule. The cell holds a whole number of molecules, so the density comes in steps of 0.71 per nm². A real layer has disorder and gaps that so small a cell can't show.", "Energies are electronic ones, extrapolated to no smearing, with no zero-point, thermal or entropy terms and no spin–orbit coupling. They hold for this slab and coverage, and the slab's size wasn't varied for this case.", "These are calculated steps on ideal slabs, and no forecast of whether or where a film grows, even where the methods agree. A rule that we built on such steps called 22 of 50 published cases of selective deposition rightly (44%), where always saying “no selectivity” gets 25.", "On the cobalt oxide, rev-vdW-DF2 and optB88-vdW nearly close the slab's gap (to 0.1 and 0.2 eV, against 0.9 in r²SCAN+rVV10 and 2.6 in HSE06-D3(BJ)), so their values there deserve less trust. For two layers' loss by heat they put the products 0.4 to 1.1 eV (18 to 36%) below r²SCAN+rVV10's, where HSE06-D3(BJ) put them 0.3 eV above."], "coverages": {"about": "An energy of adding is the equation's, for each molecule that was added since the row before, and is negative where that is favourable. Heights are those of each molecule's top atom above the clean face's four highest heavy atoms. The hidden share and the widest opening (a circle's diameter) are of the molecules' van der Waals spheres, seen from straight above. The spacing is the mean distance to the nearest molecule's foot. Charges are Bader's, for each molecule's largest fragment. All but the energies are r²SCAN+rVV10's.", "in_order": [{"molecules": 0, "per_nm2": 0.0, "protons_on_the_face": {"O–H": 8}, "dipole_e_Å": -0.71, "cell's_moment_muB": 0.0, "levels_from_the_vacuum_eV": {"highest_filled": -4.2, "lowest_empty": -3.26}}, {"molecules": 1, "per_nm2": 0.7, "energy_of_adding_eV": {"rev-vdW-DF2": -1.03, "optB88-vdW": -1.16, "HSE06-D3(BJ)": -1.2}, "bonds_to_the_face": {"O–Co": {"for_each_molecule": 1.0, "mean_Å": 1.95}}, "hydrogen_bonds": {"the face's O–H to its O": {"for_each_molecule": 2.0, "mean_Å": 1.79}}, "heights_Å": [3.6], "spacing_Å": 12.7, "hidden_share": 0.23, "widest_opening_Å": 7.9, "charge_e": -0.71, "protons_on_the_face": {"O–H": 9}, "dipole_e_Å": -0.86, "cell's_moment_muB": 0.0, "levels_from_the_vacuum_eV": {"highest_filled": -4.37, "lowest_empty": -3.42}}, {"molecules": 2, "per_nm2": 1.4, "bonds_to_the_face": {"O–Co": {"for_each_molecule": 1.0, "mean_Å": 1.95}}, "hydrogen_bonds": {"the face's O–H to its O": {"for_each_molecule": 2.0, "mean_Å": 1.77}}, "heights_Å": [3.8, 4.4], "spacing_Å": 6.3, "hidden_share": 0.44, "widest_opening_Å": 5.9, "charge_e": -0.7, "protons_on_the_face": {"O–H": 10}, "dipole_e_Å": -0.98, "cell's_moment_muB": 0.0, "levels_from_the_vacuum_eV": {"highest_filled": -4.51, "lowest_empty": -3.57}}, {"molecules": 3, "per_nm2": 2.1, "bonds_to_the_face": {"O–Co": {"for_each_molecule": 1.0, "mean_Å": 1.94}}, "hydrogen_bonds": {"the face's O–H to its O": {"for_each_molecule": 2.0, "mean_Å": 1.74}}, "heights_Å": [3.7, 4.7, 4.8], "spacing_Å": 5.5, "hidden_share": 0.63, "widest_opening_Å": 5.1, "charge_e": -0.69, "protons_on_the_face": {"O–H": 11}, "dipole_e_Å": -1.03, "cell's_moment_muB": 0.0, "levels_from_the_vacuum_eV": {"highest_filled": -4.58, "lowest_empty": -3.63}}, {"molecules": 4, "per_nm2": 2.8, "is": "the full layer", "bonds_to_the_face": {"O–Co": {"for_each_molecule": 1.0, "mean_Å": 1.94}}, "hydrogen_bonds": {"the face's O–H to its O": {"for_each_molecule": 2.0, "mean_Å": 1.73}}, "heights_Å": [4.5, 4.5, 4.5, 4.5], "spacing_Å": 5.5, "hidden_share": 0.82, "widest_opening_Å": 1.4, "charge_e": -0.69, "protons_on_the_face": {"O–H": 12}, "dipole_e_Å": -1.09, "cell's_moment_muB": 0.0, "levels_from_the_vacuum_eV": {"highest_filled": -4.69, "lowest_empty": -3.7}}, {"molecules": 5, "per_nm2": 3.6, "is": "one more than the full layer", "bonds_to_the_face": {"O–Co": {"for_each_molecule": 1.0, "mean_Å": 1.93}}, "hydrogen_bonds": {"the face's O–H to its O": {"for_each_molecule": 1.6, "mean_Å": 1.74}}, "heights_Å": [4.5, 4.9, 5.0, 5.3, 5.8], "spacing_Å": 4.0, "hidden_share": 0.83, "widest_opening_Å": 1.8, "charge_e": -0.68, "protons_on_the_face": {"O–H": 13}, "dipole_e_Å": -1.07, "cell's_moment_muB": 0.0, "levels_from_the_vacuum_eV": {"highest_filled": -4.64, "lowest_empty": -3.65}}]}, "full_layer": {"criterion": "By our own criterion the layer is full once further molecules would each gain over 0.5 eV less than the first, on average. That is the least limit that we use.", "molecules": 4, "per_nm2": 2.8, "count_by_each_method_among_the_listed_coverages": {"r²SCAN+rVV10": 4, "rev-vdW-DF2": 4, "optB88-vdW": 4, "HSE06-D3(BJ)": 4}}, "values": [{"quantity": "the energy of adding the first molecule"}, {"quantity": "the mean energy of adding a molecule, up to the full layer", "eV": {"r²SCAN+rVV10": -1.17, "rev-vdW-DF2": -1.09, "optB88-vdW": -1.24, "HSE06-D3(BJ)": -1.2}, "agreement": "The slab's 4 methods with dispersion agree on the sign, and span 0.15 eV, or 13% of r²SCAN+rVV10's value."}], "structure": {"about": "The full layer as r²SCAN+rVV10 relaxed it, in Å, without the hydrogens on carbon. The vacuum lies along +z.", "cell_in_the_plane": [[12.74, 0.0], [-6.37, 11.03]], "molecules": ["C 1.42 8.54 17.98; C 1.32 9.66 16.94; C 0.32 9.34 15.87; C -0.78 10.09 15.66; O -1.78 9.79 14.81; H -2.00 6.79 14.86", "C 4.54 3.07 18.03; C 4.51 4.13 16.93; C 3.50 3.81 15.88; C 2.42 4.57 15.65; O 1.41 4.27 14.80; H 0.73 2.78 14.98", "C 6.54 10.71 17.99; C 7.45 10.09 16.93; C 6.67 9.38 15.87; C 6.76 8.06 15.66; O 6.00 7.34 14.81; H 4.39 7.50 14.98", "C -3.01 5.21 17.98; C -2.10 4.58 16.93; C -2.87 3.87 15.87; C -2.79 2.54 15.66; O -3.55 1.82 14.81; H 7.57 1.98 14.98"], "atoms_of_the_face_that_they_are_bonded_to": "Co 1.65 4.48 12.89; Co -1.53 9.99 12.89; Co 9.46 1.93 12.89; Co 6.27 7.44 12.89; O 0.38 1.86 14.80; O -2.80 7.38 14.80; O 6.59 2.13 14.80; O 3.41 7.65 14.81"}, "run_times": ["search for a layer's packing with the learned potential PET-MAD and D3(BJ), 8 runs (133 to 224 atoms): 501 to 1,717 s each on 32 vCPUs (AMD EPYC, Intel Xeon).", "r²SCAN+rVV10 relaxation, with the learned potential PET-MAD, given Zn for Co, choosing the steps, 3 runs (120 to 159 atoms): 350 to 1,318 s each on 16 vCPUs (AMD EPYC, Intel Xeon).", "r²SCAN+rVV10 single point, with a search for lower electronic states, 11 runs (120 to 224 atoms): 236 to 585 s each on 16 vCPUs (AMD EPYC, Intel Xeon).", "anneals by molecular dynamics, and relaxations with a learned potential, and not DFT, 8 runs (133 to 224 atoms): 34 to 133 s each on one shared H100.", "r²SCAN+rVV10 start of a relaxation, with the learned potential PET-MAD, given Zn for Co, choosing the steps, 40 runs (133 to 224 atoms): 256 to 2,343 s each on 16 vCPUs (AMD EPYC, Intel Xeon).", "r²SCAN+rVV10 relaxation of a molecule in the DFT code, with the learned potential PET-MAD choosing the steps (13 atoms): 26 s on 8 vCPUs (AMD EPYC).", "r²SCAN+rVV10 single point of a molecule in the DFT code, with a search for lower electronic states (13 atoms): 25 s on 8 vCPUs (AMD EPYC).", "search for a layer's weakest molecule with the learned potential PET-MAD and D3(BJ) (172 atoms): 171 s on 16 vCPUs (AMD EPYC).", "rev-vdW-DF2 single point, with a search for lower electronic states, 7 runs (120 to 185 atoms): 102 to 259 s each on 16 vCPUs (AMD EPYC, Intel Xeon).", "optB88-vdW single point, with a search for lower electronic states, 7 runs (120 to 185 atoms): 144 to 378 s each on 16 vCPUs (AMD EPYC, Intel Xeon).", "HSE06-D3(BJ) single point, with a search for lower electronic states (120 atoms): 35 s on one H200.", "HSE06-D3(BJ) single point, with a search for lower electronic states, 6 runs (133 to 185 atoms): 1,305 to 2,266 s each on 16 vCPUs (AMD EPYC, Intel Xeon).", "rev-vdW-DF2 single point of a molecule in the DFT code, with a search for lower electronic states (13 atoms): 36 s on 8 vCPUs (AMD EPYC).", "optB88-vdW single point of a molecule in the DFT code, with a search for lower electronic states (13 atoms): 39 s on 8 vCPUs (AMD EPYC).", "HSE06-D3(BJ) single point of a molecule in the DFT code, with a search for lower electronic states (13 atoms): 35 s on 8 vCPUs (Intel Xeon)."]}